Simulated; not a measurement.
{"formula": "CaBiSbO6", "space_group": "P-31c", "property": "lattice thermal conductivity", "of": {"temperature_K": 600}, "method": {"name": "the phonons' Boltzmann equation with three-phonon, four-phonon and isotope scattering, and wave-like tunnelling between branches, on forces from r²SCAN", "program": "The DFT code, phono3py 4.13 and FourPhonon 1.3, with our own scripts for the force constants", "known_error": "In our test of r²SCAN near 300 K on 44 crystals that are bonded in three dimensions, it lay typically 13% above single crystals' measured values and 50% above polycrystals', and one in ten was off by a factor of 2."}, "notes": ["Bi and Sb are ordered here on sites with like surroundings, over which a real sample may mix them at random. The conductivity is the ordered model's. Scattering by disorder is left out, so the disordered alloy's may be several times lower, above all where it mixes unlike masses.", "The conductivity is a mean over directions, for the perfect lattice as it is at 0 K, whether or not that survives to this temperature.", "The force constants were fitted to the forces in 78 randomly displaced supercells, with Born charges found by perturbation theory with r²SCAN.", "The strongest bonds set the cubic forces' share, which says little of a loosely held atom.", "The carriers' medians are weighted by the heat that each mode carries, and that of the free path needn't be the product of the other two. These medians follow whichever modes still carry the heat, so more scattering can raise them.", "The carriers' speed along a direction is only its part that way, and the figures that name no direction are of the mean.", "Branches are counted from the lowest at each wavevector.", "The phonons' mesh has 405 wavevectors, and a listed mode's share of the heat is that of all its equivalent wavevectors together. The modes nearest Γ also stand for the longer waves that the mesh misses, so their shares, and those of the lowest frequencies, depend on the mesh.", "Tunnelling between branches is in the conductivity, and is left out of the shares of the heat and of the medians.", "Wavevectors q are in the reciprocal axes of the conventional cell.", "The vibrations are calculated without spin–orbit coupling, which can shift them with such heavy atoms.", "The remaining notes are on the crystal's structure and ground state.", "The gap in r²SCAN is typically 20 to 30% too narrow, by our tests."], "values": {"conductivity_W_per_m_K": 3.5, "conductivity_by_axis_W_per_m_K": {"a": 4.4, "b": 4.4, "c": 1.9}, "isotopically_pure_conductivity_W_per_m_K": 3.6, "conductivity_in_100_nm_grains_W_per_m_K": 2.8, "conductivity_by_axis_within_one_100_nm_grain_W_per_m_K": {"a": 3.4, "b": 3.4, "c": 1.5}, "frequency_below_which_heat_is_carried_in_100_nm_grains_cm-1": {"50%": 75, "90%": 228}, "percent_of_heat_by_the_lowest_three_branches_in_100_nm_grains": 46, "lattice_thermal_diffusivity_mm2_per_s": 1.3, "isochoric_heat_capacity_MJ_per_m3_K": 2.74, "heat_carriers": {"median_free_path_nm": 17, "median_speed_km_per_s": 2.6, "median_lifetime_ps": 6.6, "percent_of_heat_capacity_that_carries_half_the_heat": 1.0}, "heat_carriers_along_the_best_direction": {"median_speed_km_per_s": 2.3, "median_lifetime_ps": 6.5, "percent_of_heat_capacity_that_carries_half_the_heat": 0.58}, "heat_carriers_along_the_worst_direction": {"median_speed_km_per_s": 1.5, "median_lifetime_ps": 8.9, "percent_of_heat_capacity_that_carries_half_the_heat": 0.51}, "frequency_below_which_heat_is_carried_cm-1": {"50%": 61, "90%": 192}, "percent_of_heat_by_frequency_cm-1": {"0 to 50": 36, "50 to 100": 37, "100 to 150": 15, "150 to 200": 4, "200 to 250": 3, "250 to 300": 2, "over 300": 5}, "percent_of_heat_by_branch": {"1": 16, "2": 16, "3": 23, "4": 3, "5": 11, "6": 5, "7 to 54": 26}, "modes_that_carry_the_most_heat": [{"branch": 3, "at": "q = (1/9, 0, 0)", "equivalent_wavevectors": 6, "frequency_cm-1": 48, "speed_km_per_s": 5.9, "lifetime_ps": 23, "percent_of_heat": 11.6}, {"branch": 3, "at": "q = (1/9, 0, 1/5)", "equivalent_wavevectors": 12, "frequency_cm-1": 53, "speed_km_per_s": 5.2, "lifetime_ps": 9.2, "percent_of_heat": 5.9}, {"branch": 1, "at": "q = (1/9, 0, 1/5)", "equivalent_wavevectors": 12, "frequency_cm-1": 27, "speed_km_per_s": 2.5, "lifetime_ps": 22, "percent_of_heat": 3.4}, {"branch": 2, "at": "q = (1/9, 0, 1/5)", "equivalent_wavevectors": 12, "frequency_cm-1": 29, "speed_km_per_s": 2.9, "lifetime_ps": 15, "percent_of_heat": 3.0}, {"branch": 1, "at": "q = (1/9, 0, 0)", "equivalent_wavevectors": 6, "frequency_cm-1": 20, "speed_km_per_s": 2.5, "lifetime_ps": 32, "percent_of_heat": 2.8}, {"branch": 2, "at": "q = (1/9, 0, 0)", "equivalent_wavevectors": 6, "frequency_cm-1": 25, "speed_km_per_s": 3.1, "lifetime_ps": 16, "percent_of_heat": 2.3}, {"branch": 5, "at": "q = (1/9, 1/9, 1/5)", "equivalent_wavevectors": 6, "frequency_cm-1": 80, "speed_km_per_s": 4.9, "lifetime_ps": 8.5, "percent_of_heat": 2.0}, {"branch": 2, "at": "q = (2/9, −1/9, 1/5)", "equivalent_wavevectors": 6, "frequency_cm-1": 41, "speed_km_per_s": 2.6, "lifetime_ps": 29, "percent_of_heat": 1.8}], "heat_capacity_weighted_anharmonic_linewidth_percent_of_frequency": 2.7, "cubic_forces_at_classical_thermal_displacements_percent_of_harmonic": 19, "four_phonon_percent_of_heat_carrying_phonons_scattering": 7, "tunnelling_percent_of_conductivity": 10}, "structure": {"cell": {"a": 5.399, "c": 10.014}, "sites": [["Ca", "2b", 0, 0, 0], ["Bi", "2c", "1/3", "2/3", 0.25], ["Sb", "2d", "2/3", "1/3", 0.25], ["O", "12i", 0.0154, 0.3719, 0.6386]], "relaxed_in": "r²SCAN", "starting_structure": "a calculated one from the Alexandria database"}, "ground_state": {"method": "r²SCAN", "program": "dft", "energy_above_hull_meV_per_atom": 40, "magnetic_order": "none"}, "notes_on_the_results": {"notes": ["The conductivity would be 7% higher without four-phonon scattering, and unchanged in the relaxation-time approximation.", "Our own correction for the longest sound waves, which phono3py's mesh samples poorly, gives 12% of the conductivity.", "The grains' walls are taken to scatter every phonon. The conductivity in grains includes 0.36 W/(m K) of tunnelling, which was calculated again with the walls' scattering added to the modes' widths. The values by axis within one grain include tunnelling.", "Tunnelling isn't calculated again for the mean values without four-phonon scattering and with one isotope of each element, but is held at 0.36 W/(m K).", "By the fitted force constants, the lowest optical mode at Γ is 62 cm⁻¹, moving the atoms mostly perpendicular to c, with 52% of its kinetic energy on Bi, 28% on Sb and 20% on O; and the lowest mode of the waves that double the cell, at A, is 42 cm⁻¹, moving the atoms mostly perpendicular to c, with 48% of its kinetic energy on Bi, 27% on Sb and 20% on O. A mode can be low because its atoms are heavy, so these shares needn't show which atom is held most loosely.", "A separate calculation of its harmonic spectrum, by frozen waves, found no imaginary mode at its own wavevectors."]}, "run_times": {"this_property": ["Drawing of randomly displaced supercells: 3 s on 4 vCPUs (AMD EPYC).", "r²SCAN single point, 76 runs: from 6 s (54 atoms, 2×2×2 k-mesh) to 24 s (90 atoms, 2×2×2 k-mesh) on 16 vCPUs, summing to 17 min.", "r²SCAN single point, 6 runs (54 atoms, 6 k-points): 16 to 26 s each on 4 vCPUs (AMD EPYC), summing to 2.4 min.", "r²SCAN DFPT permittivity and Born charges with their ground state (18 atoms, 75 k-points, further k-points of its own for the field's response): 19 s on 16 vCPUs (AMD EPYC).", "phono3py and FourPhonon, phonon Boltzmann transport with three-phonon scattering and randomly sampled four-phonon processes, after a fit of force constants to given forces (18 atoms, 405 three-phonon q-points): 3.0 min on 16 vCPUs (Intel Xeon).", "Together these used 5.6 vCPU-hours."]}}